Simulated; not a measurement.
{"formula": "C2H3ClCuN", "space_group": "Pnma", "property": "effective masses", "method": {"name": "r²SCAN+rVV10 without spin–orbit coupling or phonons, as the bare bands' conductivity masses, averaged over each edge's carriers at 300 K", "program": "The DFT code and BoltzTraP2 26.3.1", "known_error": "We have no test on bands as narrow as its holes', whose masses depend strongly on the functional, and whose real carriers often hop as small polarons, while in our tests the electrons' masses of 12 semiconductors were 8% off HSE06's."}, "notes": ["A carrier's mass is the harmonic mean over directions.", "The distance to the next band is the least at one k-point, among the states within 0.1 eV of the edge.", "Spin–orbit coupling splits a degenerate valence top, and can make the holes' density-of-states mass lighter.", "Values are capped at 50 mₑ. A heavier mass is only rough, and the interpolation's noise can make it far too light.", "Coordinates of k are in the reciprocal axes of the conventional cell.", "The remaining notes are on the crystal's structure and ground state.", "r²SCAN binds monovalent Cu in halides too weakly against divalent Cu and the metal, by 0.3 to 0.5 eV for each Cu atom in our tests against measurement. So it makes the real CuCl, CuBr and CuI unstable, and halides with less Cu too stable.", "r²SCAN+rVV10 puts Cu's and Ag's filled d levels too high, so such a compound's gap is typically 0.6 to 1.1 eV too narrow, and can close."], "caution": "Some of these results are doubtful; see the notes after them.", "structure": {"cell": {"a": 8.479, "b": 3.805, "c": 11.948}, "sites": [["Cu", "4c", 0.1189, 0.25, 0.0618], ["C", "4c", 0.1307, 0.25, 0.3564], ["C", "4c", 0.4653, 0.25, 0.1171], ["N", "4c", 0.3329, 0.25, 0.094], ["H", "4c", 0.2009, 0.25, 0.4331], ["H", "8d", 0.1606, 0.0195, 0.3067], ["Cl", "4c", 0.0231, 0.25, 0.874]], "relaxed_in": "r²SCAN+rVV10", "starting_structure": "a measured one from the Crystallography Open Database"}, "values": {"electron_mass_mₑ": 1.4, "electron_masses_by_direction_mₑ": {"along a": 0.73, "along b": 1.4, "along c": 32}, "electron_density_of_states_mass_mₑ": 3.0, "effective_density_of_conduction_states_at_300_K_per_cm3": 1.3e+20, "conduction_bottom_at": "zone-boundary point k = (0, 0.5, 0.5)", "distance_to_the_next_conduction_band_eV": 0.0, "hole_mass_mₑ": 6.0, "hole_masses_by_direction_mₑ": {"along b": 2.3, "along a": 18, "along c": "over 50"}, "hole_density_of_states_mass_mₑ": 12, "effective_density_of_valence_states_at_300_K_per_cm3": 1.1e+21, "valence_top_at": "zone-boundary point k = (0.5, 0, 0)", "distance_to_the_next_valence_band_eV": 0.0}, "ground_state": {"method": "r²SCAN+rVV10", "program": "dft", "energy_above_hull_meV_per_atom": 254, "magnetic_order": "none"}, "notes_on_the_results": {"notes": ["Two bands meet at the conduction bottom.", "Holes, whose edge lies at the zone-boundary point k = (0.5, 0, 0): 2.34 mₑ along b, 18.1 along a and 62 along c, with a harmonic mean of 6.01. Their density-of-states mass, with all bands and valleys, is 12.4 mₑ. Two bands meet at the edge.", "With spin–orbit coupling the valence top is at Γ, so the holes' masses may differ from these.", "The remaining notes are on the crystal's structure and ground state.", "Its volume ends 8% smaller than in the measured structure from which it began. The calculation leaves out thermal and zero-point expansion."]}, "run_times": {"this_property": ["r²SCAN+rVV10 single point with band energies, 5 runs (32 atoms, 24 k-points): from 11 s (bands at 36 k-points) to 46 s (bands at 320 k-points) on 16 vCPUs (AMD EPYC), summing to 2.4 min.", "r²SCAN+rVV10 single point with band energies (32 atoms, 24 k-points, bands at 1 k-point): 17 s on 4 vCPUs (AMD EPYC).", "BoltzTraP2, band interpolation and Boltzmann transport (32 atoms, 14 bands, 408 irreducible k-points): 6 s on 4 vCPUs (Intel Xeon).", "Together these used 40 vCPU-minutes."]}}